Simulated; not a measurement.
{"formula": "CaCu3Co4O12", "space_group": "Im-3", "property": "optical response and colour of a metal", "method": {"name": "r²SCAN+U (U = 2.3 eV on Co)", "program": "dft", "known_error": "In our tests on 21 metals, its reflectance near 633 nm missed the measured one by 4 percentage points in the median, but by 19 to 28 in copper, TiN and AuAl₂, and in an earlier test by 38 in VN."}, "notes": ["The spectrum is that of independent particles, without local fields or spin–orbit coupling. The free electrons' damping isn't calculated, but taken as 0.1 eV. The transitions between bands are smeared by 0.1 eV, and their lifetimes, which would smooth peaks and dips, are left out.", "A reflectance is a flat surface's at normal incidence, and the colour is that of its mirror reflection in daylight. They and ε are means over polarisations. The film is free-standing and has that mean ε, and the sunlight is AM1.5G. The sphere is far smaller than the wavelength, and a value for a range is a mean over photon energy. The dip is the lowest clear local minimum from 390 to 750 nm, and its place is only rough.", "These are the figures of the magnetic order that is given, and can change much with that order. The plasma energy and colour can be far off if the moments are false. Its magnetic order, with its orbitals, has less symmetry than the structure, and so adds to any difference between polarisations. Domains, or warmth, would average that part out.", "The lowest plasmon is taken as the first energy at which ε₁ rises through zero with an ε₂ under 2, or under 5 if that zero is sharp.", "The remaining notes are on the crystal's structure and ground state.", "r²SCAN binds monovalent Cu in oxides too weakly against divalent Cu and the metal, by about 0.1 eV for each Cu atom in our test against measurement. So it makes Cu₂O unstable against CuO and Cu, though the real one is stable.", "r²SCAN+U can choose the wrong magnetic order, or give one to a crystal that really has none."], "caution": "The crystal's structure or ground state is in some doubt; see the notes after the results.", "structure": {"cell": {"a": 7.089}, "sites": [["Ca", "2a", 0, 0, 0], ["Cu", "6b", 0, 0.5, 0.5], ["Co", "8c", 0.25, 0.25, 0.25], ["O", "24g", 0, 0.1751, 0.3095]], "relaxed_in": "r²SCAN+U (U = 2.3 eV on Co)", "starting_structure": "a calculated one from the Materials Project"}, "values": {"unscreened_plasma_energy_of_free_electrons_eV": 1.38, "lowest_plasmon_eV": null, "interband_onset_eV": null, "reflectance_percent": {"450 nm": 33, "550 nm": 37, "633 nm": 32, "650 nm": 32}, "permittivity_at_633_nm": {"ε1": 12, "ε2": 5.0}, "dip_in_reflectance": {"wavelength_nm": 470, "reflectance_percent": 33}, "interband_ε2": {"0.5 eV": 1.8, "0.75 eV": 0.76, "1 eV": 1.4, "1.25 eV": 2.2, "1.5 eV": 3.7, "2 eV": 5.1, "3 eV": 8.8, "5 eV": 5.9}, "colour_CIELAB": {"L*": 66, "a*": -4, "b*": 3, "C*": 5}, "sunlight_absorbed_by_an_opaque_piece_percent": 69, "daylight_through_a_10_nm_film_percent": 43, "absorption_of_a_small_sphere_in_water_um2_per_um3": {"400 to 700 nm": 8.8, "700 to 1350 nm": 2.0}, "mean_interband_ε2_from_800_to_2500_nm": 1.8}, "ground_state": {"method": "r²SCAN+U", "program": "dft", "energy_above_hull_meV_per_atom": 47, "magnetic_order": "ferromagnetic"}, "notes_on_the_results": {"notes": ["The mean ε₁ first rises through zero at 0.47 eV, but with an ε₂ of 3.8 that is too damped to count as a plasmon. With such a loss a zero counts only if its width is under a fifth of its energy, and this one's width is 0.19 eV, which depends on the assumed damping. The mean ε has no plasmon up to 24 eV.", "Up to 8 eV, the mean ε₂ of the transitions between bands has local peaks of 9.6 at 2.4 eV and 13 at 3.8 eV. It is already over 1 at 0.3 eV, the lowest energy that is looked at, so no onset is given. But it falls under 1 higher up. Counting only energies below 5 eV, it stays there longest from 0.63 eV, and that stretch ends at 0.93 eV.", "The absorption of a small sphere of it in water has no strong, clear peak between 0.5 and 5 eV, but rises to 66 μm² per μm³ by 5 eV. The sphere's plasmon needs ε₁ near −3.5 and a small ε₂.", "From 4.44 eV to 4.51 eV, ε₁ is negative for one polarisation and positive for another, and that is the widest of several such stretches. But to count as hyperbolic it has to be larger in size than ε₂ in both, and no such range is 0.05 eV wide. Within that stretch it comes nearest at 4.48 eV, where ε is −0.16 + 5.9i along a and 0.19 + 5.9i along c.", "The remaining notes are on the crystal's structure and ground state.", "In its magnetic order, a distortion strains the crystal by up to 0.2%, which is averaged out in the structure that is given.", "The ground state's Fermi level lies about 0.2 eV below a gap of about 0.5 eV, with 1 hole between them for every 20 atoms.", "The crystal comes out as a metal with its U, which suits insulators: a U favours moments, and an order of charges or orbitals that would open a gap can be missed."]}, "run_times": {"this_property": ["r²SCAN+U single point with independent-particle optics (20 atoms, 500 k-points, 88 empty bands, spin-polarised): 1.7 h on 16 vCPUs (AMD EPYC)."]}}